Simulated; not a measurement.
{"formula": "Ra2NiWO6", "space_group": "Fm-3m", "property": "refractive index and optical absorption", "method": {"name": "r²SCAN+U by independent particles, moved to HSE06's gap, without excitons, local fields, phonons or spin–orbit coupling", "program": "dft", "known_error": "We have no test on magnets, and in our tests on 54 other crystals with direct gaps over 1.2 eV, it missed the refractive index measured below the gap by 3% on average."}, "notes": ["In a magnet one shift for all transitions is crude, and those within an ion's own shell, which colour many such crystals, are missing. If p, d or f levels of W form a band edge, spin–orbit coupling mixes them, which can brighten a weak or forbidden transition, though not one that parity forbids.", "Spin–orbit coupling, which is left out, narrows the band gap by an estimated 0.16 eV, and may move the onsets by as much.", "The onsets share the error of HSE06's gap. In our tests on 44 magnetic insulators of 3d metals, HSE06 missed the measured gap, mostly an edge of absorption, by 0.7 eV on average, and was usually too wide.", "The remaining notes are on the crystal's structure and ground state.", "Nearly all the compounds of Ra from which the hull is built are copies of like elements' compounds, so a missing competing phase is likelier than usual.", "In our tests on oxides of divalent Mn or Ni, the gap in r²SCAN with a U was mostly too narrow, by up to 1.8 eV.", "With spin–orbit coupling a gap in r²SCAN+U is usually too narrow, so it needn't be nearer the real one than the gap without.", "r²SCAN+U can choose the wrong magnetic order, or give one to a crystal that really has none."], "values": {"refractive_index_at_long_wavelengths": 2.17, "electronic_permittivity": 4.73, "refractive_index_at_589_nm": 2.24, "abbe_number": 26, "onset_of_direct_absorption_at_1_per_μm_eV": 4.7, "onset_above_band_gap_eV": 0.21, "onset_of_direct_absorption_at_10_per_μm_eV": 4.77, "direct_absorption_at_589_nm_per_μm": 0, "efficiency_of_an_ideal_solar_cell_0.5_μm_thick_by_direct_absorption_percent": 0.0}, "structure": {"cell": {"a": 8.211}, "sites": [["Ra", "8c", 0.25, 0.25, 0.25], ["Ni", "4a", 0, 0, 0], ["W", "4b", 0.5, 0.5, 0.5], ["O", "24e", 0.2639, 0, 0]], "relaxed_in": "r²SCAN+U (U = 2.4 eV on Ni and 3 eV on W)", "starting_structure": "a guess, made by putting other elements into another crystal's structure, with its cell estimated from like compounds, by learned potentials and a fit to DFT's volumes"}, "ground_state": {"method": "r²SCAN+U", "program": "dft", "energy_above_hull_meV_per_atom": 2, "magnetic_order": "antiferromagnetic"}, "notes_on_the_results": {"notes": ["Every transition is moved up by 0.94 eV, which makes the least direct gap 4.61 eV, as in HSE06. The band gap in HSE06 is 4.48 eV, and without phonons nothing is absorbed between the two.", "The transition across r²SCAN+U's least direct gap is forbidden or nearly so: its Kane energy 2|p|²/m is under 0.01 eV. The first transition at that point whose mean Kane energy is 1 eV or more lies 0.60 eV higher.", "The polarisations' onsets lie close together: their spread, from where one reaches 1 per μm to where all do, is 0.01 eV.", "Up to 12 eV, the mean ε₂, smoothed by 0.1 eV, has peaks of 11 at 6.0 eV and 4.8 at 10.4 eV."]}, "run_times": {"this_property": ["HSE06 single point with band energies (20 atoms, 25 k-points, bands at 3 k-points, spin-polarised): 25 s on 32 vCPUs (Intel Xeon).", "r²SCAN+U single point with independent-particle optics, 2 runs (20 atoms, 256 k-points, spin-polarised): 62 s (1 k-point for the optics, 75 empty bands) and 22 min (100 empty bands, k·p interpolation between the k-points) on 16 vCPUs (Intel Xeon).", "Together these used 6.5 vCPU-hours."]}}